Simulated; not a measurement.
{"formula": "TlAgTiTe3", "space_group": "P2_1/m", "property": "electric field gradients and quadrupole couplings", "method": {"name": "r²SCAN+rVV10", "program": "dft", "known_error": "In our tests on 74 crystals, 83 quadrupole couplings of various elements lay typically 10% from the measured ones, and within 25% four times in five, though small ones can be far off."}, "notes": ["The gradients are for atoms at rest. Vzz is the tensor's principal value of largest size. A coupling is the size of eQVzz/h, for the isotope's tabulated quadrupole moment Q (Stone, IAEA, INDC(NDS)-0833, 2021). A site's number counts its element's sites in the structure's order.", "Spin–orbit coupling is left out, which can move the gradients at and beside Tl and Te. In our tests it moved some heavy elements' by next to nothing, and Bi's in Bi₂Se₃ by over half.", "We haven't compared a gradient at Tl with measurement, so the known error doesn't cover it.", "The remaining notes are on the crystal's structure and ground state.", "r²SCAN+rVV10 puts Cu's and Ag's filled d levels too high, so such a compound's gap is typically 0.6 to 1.1 eV too narrow, and can close."], "caution": "Some of these results are doubtful; see the notes after them.", "values": {"sites": {"Tl": {"Vzz_1e21_V_per_m2": 6.02, "asymmetry": 0.27}, "Ag": {"Vzz_1e21_V_per_m2": -0.8, "asymmetry": 0.67}, "Ti": {"Vzz_1e21_V_per_m2": -2.27, "asymmetry": 0.04, "Vzz_axis": "at 17° to its shortest bond (to Te)", "isotope": "49Ti", "quadrupole_coupling_size_MHz": 13.6, "highest_NQR_line_MHz": 2.91}, "Te1": {"Vzz_1e21_V_per_m2": 13.8, "asymmetry": 0.35}, "Te2": {"Vzz_1e21_V_per_m2": 16.8, "asymmetry": 0.49}, "Te3": {"Vzz_1e21_V_per_m2": 2.57, "asymmetry": 0.95}}}, "structure": {"cell": {"a": 8.477, "b": 4.037, "c": 10.408, "beta": 109.75}, "sites": [["Tl", "2e", 0.241, 0.25, 0.2165], ["Ag", "2e", 0.4322, 0.25, 0.8975], ["Ti", "2e", 0.7982, 0.25, 0.33], ["Te", "2e", 0.4108, 0.25, 0.6296], ["Te", "2e", 0.7831, 0.25, 0.0652], ["Te", "2e", 0.9523, 0.25, 0.621]], "relaxed_in": "r²SCAN+rVV10", "starting_structure": "a calculated one, made by putting other elements into a structure from the Materials Project or the Crystallography Open Database and relaxing it with the learned potential PET-OMat"}, "ground_state": {"method": "r²SCAN+rVV10", "program": "dft", "energy_above_hull_meV_per_atom": 6, "magnetic_order": "none"}, "notes_on_the_results": {"notes": ["Where the asymmetry is near 1, Vzz's sign and axis say little."]}, "run_times": {"this_property": ["r²SCAN+rVV10 single point with electric field gradients (12 atoms, 120 k-points): 23 s on 16 vCPUs (Intel Xeon)."]}}